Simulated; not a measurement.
{"formula": "HfRhAs", "space_group": "F-43m", "property": "band gap under pressure", "method": {"name": "r²SCAN, from cells of slightly less and more volume with the shape and atoms relaxed, at 0 K", "program": "dft", "known_error": "In our tests of r²SCAN on nine mostly stiff crystals without moments, the gap's dE/d ln V was on average 1.0 eV from the measured one and its dE/dP 7 meV per GPa, though a soft crystal's error per GPa can be many times that."}, "notes": ["The slopes leave out spin–orbit coupling, which can change them."], "values": {"gap_slope_with_pressure_meV_per_GPa": 47.9, "gap_slope_with_log_volume_eV": -7.93, "least_direct_gap_slope_with_log_volume_eV": -7.93, "hydrostatic_bulk_modulus_GPa": 165}, "structure": {"cell": {"a": 6.045}, "sites": [["Hf", "4a", 0, 0, 0], ["Rh", "4c", 0.25, 0.25, 0.25], ["As", "4b", 0.5, 0.5, 0.5]], "relaxed_in": "r²SCAN", "starting_structure": "a calculated one from the Alexandria database"}, "ground_state": {"method": "r²SCAN", "program": "dft", "energy_above_hull_meV_per_atom": 0, "band_gap_eV": 0.7, "band_gap_with_spin_orbit_eV": 0.69, "magnetic_order": "none"}, "notes_on_the_results": {"notes": ["With 2% less and more volume (steps of 0.02 in ln V), and the shape and atoms relaxed, the pressure changes by +3.46 and −3.16 GPa, which is a bulk modulus of 165 GPa.", "The r²SCAN gap changes by +161 meV when squeezed and by −156 meV when stretched, so dE/d ln V is −7.93 eV and dE/dP is 47.9 meV per GPa.", "The gap stays direct, so the least direct gap has nearly the same slope.", "The remaining notes are on the crystal's structure and ground state.", "At its size, the gap in r²SCAN is typically 20 to 40% too narrow, by our tests, and can be under half the real one."]}, "run_times": {"this_property": ["r²SCAN relaxation in a fixed cell, 3 runs (3 atoms, 9×9×9 k-mesh, 1 step): 8 to 9 s each on 4 vCPUs (Intel Xeon), summing to 25 s.", "r²SCAN single point with band energies, 3 runs (3 atoms, bands at 32 k-points): from 6 s (432 k-points) to 8 s (7×7×7 k-mesh) on 4 vCPUs (Intel Xeon), summing to 20 s.", "Together these used 3.0 vCPU-minutes."]}}